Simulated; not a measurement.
{"formula": "Bi3Ga5O12", "space_group": "Ia-3d", "property": "point defect", "of": {"defect": "Ga vacancy", "site": ["Ga", "24d", 0.375, 0, 0.25]}, "method": {"name": "HSE06 supercell at one k-point, with the atoms held where r²SCAN left them after a search in PBEsol, and corrected for its size", "program": "VASP 6.6.1, with our DFT code for the band gap and the permittivities, and pydefect 0.10.1 for the correction"}, "notes": ["At a charge of −1 or above, the vacancy's holes can bond the anions around it in many ways. So further starting structures brought those anions together, or moved one towards the empty site. The most promising new structures, if any, were also relaxed in r²SCAN, and count where it finds them clearly lower. A still lower one isn't ruled out.", "Each charge's spin was chosen at a k-point that splits degenerate levels, and in PBEsol unless another came close there, so a higher one may be the true one. Only the nearest neighbours are listed, so longer bonds may be left out.", "In such a compound of Bi, HSE06's gap may be too wide as well as too narrow, and the levels' depths err with it.", "The remaining notes are on the crystal's structure and ground state.", "With spin–orbit coupling a gap in r²SCAN is usually too narrow, so it needn't be nearer the real one than the gap without."], "caution": "Some of these results are doubtful; see the notes after them.", "values": {"host_band_gap_eV": 4.41, "stable_charges": null, "transition_levels": [{"charges": "+2/+1", "above_valence_band_eV": null, "below_conduction_band_eV": null}, {"charges": "+1/0", "above_valence_band_eV": null, "below_conduction_band_eV": null}, {"charges": "0/-3", "above_valence_band_eV": null, "below_conduction_band_eV": null}]}, "structure": {"cell": {"a": 12.534}, "sites": [["Bi", "24c", 0.125, 0, 0.25], ["Ga", "16a", 0, 0, 0], ["Ga", "24d", 0.375, 0, 0.25], ["O", "96h", 0.0311, 0.0514, 0.6478]], "relaxed_in": "r²SCAN", "starting_structure": "a calculated one from the Alexandria database"}, "ground_state": {"method": "r²SCAN", "program": "our DFT code", "energy_above_hull_meV_per_atom": 25, "magnetic_order": "none"}, "notes_on_the_results": {"notes": ["Charges from +3 to −3 were calculated, in a supercell of 80 atoms whose images lie 10.9 Å apart. There, at one mean-value k-point, away from Γ, VASP relaxed 47 defect structures with PBEsol, and then, with r²SCAN, the best at each charge that the defect held. A relaxation stops, often at its first step in the second functional, once it is predicted to gain under 4 meV more in the first or 8 meV in the second, and that gain is counted. One that runs out of steps may have up to 50 meV left. The size correction (after Kumagai and Oba) uses a static permittivity of 54. Of two sites it is on the one that is lowest at a charge of −3, by 0.97 eV in PBEsol. Its other charges were started only there, and on another site its levels may differ.", "VASP then ran HSE06 on five of the defect's structures and on the perfect cell, with the atoms held. Those are the states that were stable in r²SCAN or might become so, and the hybrid hasn't tested any other charge. The valence-band top is the perfect cell's highest level, moved by r²SCAN's step from its k-point to the true top, and the gap of 4.4 eV is HSE06's by our DFT code. These values leave out spin–orbit coupling, which narrows the ground state's gap by 0.59 eV.", "As the Fermi level rises through the gap, the defect's charge seems to go from +2 to +1, then 0, then −3. (+2/+1) isn't settled, and came out 0.67 eV above the valence-band top and 3.74 eV below the conduction-band bottom. (+1/0) isn't settled, and came out 0.89 eV above the valence-band top and 3.52 eV below the conduction-band bottom. (0/−3) isn't settled: at a charge of −2, the search for a trapped hole found only one that has at most a quarter of its orbital on any one atom, and whose depth this method can't give. Such a carrier can still be a small polaron that one atom shares with its neighbours. By r²SCAN or r²SCAN+rVV10, with the self-interaction taken out, most that we examined had over two thirds of their orbital on seven atoms. Whatever that state's energy, the charges −1 and −3 cross 0.54 eV above the valence-band top and 3.86 eV below the conduction-band bottom. The charge of 0 may not be stable at all, since the state at a charge of −2 may lie lower.", "Counting from the valence-band top, the study from r²SCAN's energies, in the same gap, has (+2/+1) at 0.65 eV; (+1/−3) unsettled at 0.83 eV. Not all of that study's levels are settled.", "At a charge of −3, its 4 nearest O (at first 1.86 Å away) move about 0.2 Å outwards. At a charge of 0, with one unpaired electron and 95% of the atoms' spin on two O, one O atom nearby moves 1.4 Å, and then has 1 O at 1.34 Å. At a charge of +1, with two unpaired electrons and 87% of the atoms' spin on two O, one O atom nearby moves 1.6 Å, into the empty site, and then has 1 O at 1.24 Å. At a charge of +2, with one unpaired electron and 88% of the atoms' spin on three O, one O atom nearby moves 1.9 Å, into the empty site, and then has 2 O at 1.38 Å.", "At a charge of +1, HSE06 leaves a force of 1.9 eV/Å, net of any in the perfect cell, on an atom, so that state might gain up to some tenths of an eV by relaxing.", "These further numbers aren't settled. By HSE06's own states, at +2, +1, 0, −1 and −3, (0/−3) lies 0.90 eV above the valence-band top.", "The remaining notes are on the crystal's structure and ground state.", "The ground state's band edges weren't searched for again with spin–orbit coupling, so its gap with that may be too wide.", "Without spin–orbit coupling, a wide gap in r²SCAN of an oxide of Bi is typically within about 10% of the measured edge of absorption."], "on_the_method": {"known_error": "This sort of defect wasn't checked systematically, but donors' levels deeper than 0.1 eV were 0.3 eV from measured ones on average, and anion vacancies' 0.5 eV."}}, "run_times": {"this_property": ["Our DFT code, r²SCAN single point (80 atoms, 3×3×3 k-mesh): 11 s on 16 vCPUs (AMD EPYC).", "Our DFT code, HSE06 single point with band energies (80 atoms, 2×2×2 k-mesh, bands at 2 k-points): 6.7 min on 32 vCPUs (Intel Xeon).", "Our DFT code, r²SCAN single point with band energies (80 atoms, 3×3×3 k-mesh, bands at 4 k-points): 14 s on 16 vCPUs (AMD EPYC).", "Our DFT code, r²SCAN DFPT Γ-point phonons, permittivity and Born charges with their ground state (80 atoms, 3×3×3 k-mesh, further k-points of its own for the field's response): 8.0 min on 16 vCPUs (AMD EPYC).", "pydefect, finite-size charge corrections, 62 runs: 1 to 3 s each on 4 vCPUs, summing to 2.7 min.", "Its runs, timed or not, include those on the perfect crystal, and the semilocal search for the defect's structures."]}}